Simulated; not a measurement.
{"formula": "Mo2Co3Ir3", "space_group": "P-6m2", "property": "optical response and colour of a metal", "method": {"name": "r²SCAN", "program": "dft", "known_error": "In our tests on 21 metals, its reflectance near 633 nm missed the measured one by 4 percentage points in the median, but by 19 to 28 in copper, TiN and AuAl₂, and in an earlier test by 38 in VN."}, "notes": ["The spectrum is that of independent particles, without local fields or spin–orbit coupling. The free electrons' damping isn't calculated, but taken as 0.1 eV. The transitions between bands are smeared by 0.1 eV, and their lifetimes, which would smooth peaks and dips, are left out.", "A reflectance is a flat surface's at normal incidence, and the colour is that of its mirror reflection in daylight. They and ε are means over polarisations. The film is free-standing and has that mean ε, and the sunlight is AM1.5G. The sphere is far smaller than the wavelength, and a value for a range is a mean over photon energy.", "These are the figures of the magnetic order that is given, and can change much with that order. The plasma energy and colour can be far off if the moments are false.", "The lowest plasmon is taken as the first energy at which ε₁ rises through zero with an ε₂ under 2, or under 5 if that zero is sharp.", "The remaining notes are on the crystal's structure and ground state.", "r²SCAN puts the magnetic metals Cr, Fe and Co too low in energy beside many of their compounds, so one that has been made can seem unstable, most of all where that element is among its competing phases.", "r²SCAN can give a metal moments that are too large, or that the real one lacks, and can choose the wrong order."], "structure": {"cell": {"a": 5.366, "c": 4.252}, "sites": [["Mo", "1a", 0, 0, 0], ["Mo", "1d", "1/3", "2/3", 0.5], ["Co", "3j", 0.499, 0.501, 0], ["Ir", "3k", 0.8305, 0.1695, 0.5]], "relaxed_in": "r²SCAN", "starting_structure": "a calculated one from the Open Quantum Materials Database"}, "values": {"unscreened_plasma_energy_of_free_electrons_eV": 3.57, "least_unscreened_plasma_energy_over_polarisations_eV": 3.42, "polarisation_of_plasmon_and_onset": "none, as they are those of the mean ε", "lowest_plasmon_eV": null, "interband_onset_eV": null, "reflectance_percent": {"450 nm": 68, "550 nm": 66, "633 nm": 65, "650 nm": 64}, "permittivity_at_633_nm": {"ε1": 13, "ε2": 51}, "interband_ε2": {"0.5 eV": 66, "0.75 eV": 58, "1 eV": 49, "1.25 eV": 50, "1.5 eV": 48, "2 eV": 51, "3 eV": 31, "5 eV": 10}, "colour_CIELAB": {"L*": 85, "a*": -1, "b*": -1, "C*": 1}, "sunlight_absorbed_by_an_opaque_piece_percent": 35, "daylight_through_a_10_nm_film_percent": 7, "width_of_hyperbolic_range_eV": 0.0, "absorption_of_a_small_sphere_in_water_um2_per_um3": {"400 to 700 nm": 6.1, "700 to 1350 nm": 2.3}, "mean_interband_ε2_from_800_to_2500_nm": 53}, "ground_state": {"method": "r²SCAN", "program": "dft", "energy_above_hull_meV_per_atom": 73, "magnetic_order": "ferromagnetic"}, "notes_on_the_results": {"notes": ["The free electrons' plasma energy is 3.57 eV (3.6 across c and 3.4 along c). The mean ε₁ first rises through zero at 0.37 eV, but with an ε₂ of 87 that is too damped to count as a plasmon. The mean ε has no plasmon up to 24 eV.", "The mean ε₂ of the transitions between bands is already over 1 at 0.3 eV, the lowest energy that is looked at, so no onset is given.", "The absorption of a small sphere of it in water has no strong, clear peak between 0.5 and 5 eV, but rises to 44 μm² per μm³ by 5 eV. The sphere's plasmon needs ε₁ near −3.5 and a small ε₂.", "From 2.26 eV to 2.37 eV, ε₁ is negative for one polarisation and positive for another, and that is the widest of several such stretches. But to count as hyperbolic it has to be larger in size than ε₂ in both, and no such range is 0.05 eV wide. Within that stretch it comes nearest at 2.34 eV, where ε is −1.8 + 48i across c and 1.9 + 47i along c."]}, "run_times": {"this_property": ["r²SCAN single point with independent-particle optics (8 atoms, 1,200 k-points, 142 bands, k·p interpolation between the k-points, spin-polarised): 6.8 min on 4 vCPUs (Intel Xeon)."]}}